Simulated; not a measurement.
{"formula": "MnFe", "space_group": "C2/m", "property": "magnetic moments under pressure", "method": {"name": "r²SCAN, from cells of slightly less and more volume with the shape and atoms relaxed, at 0 K", "program": "dft", "known_error": "In our tests of r²SCAN on three strongly magnetic metals, the net moment's fall with pressure was within 12% of the measured one in two of them, but three times too small in YFe₂, and in 29 crystals whose d ln m/d ln V was 1 or more, another meta-GGA found no magnetic order in half, and typically differed by a factor of two in the rest."}, "notes": ["r²SCAN can give V, Cr or Mn moments that are too large, or that the real metal lacks, and may then make it far too soft. In one test, on ten metals in which a third or more of the atoms were of those elements and had at least 1 μB, three bulk moduli were 24 to 43% below the measured ones, and the rest within 18%.", "The remaining notes are on the crystal's structure and ground state.", "r²SCAN puts the magnetic metals Cr, Fe and Co too low in energy beside many of their compounds, so one that has been made can seem unstable, most of all where that element is among its competing phases.", "A non-collinear magnetic order, of which none was calculated, may be lower.", "r²SCAN can give a metal moments that are too large, or that the real one lacks, and can choose the wrong order.", "r²SCAN's large moments on Mn made several metals' volumes over 5% too large in our tests."], "caution": "Some of these results are doubtful; see the notes after them.", "structure": {"cell": {"a": 9.633, "b": 2.615, "c": 4.587, "beta": 114.83}, "sites": [["Mn", "4i", 0.1234, 0, 0.475], ["Fe", "4i", 0.3765, 0, 0.0113]], "relaxed_in": "r²SCAN", "starting_structure": "a calculated one from the Alexandria database"}, "values": {"log_moment_slope_with_log_volume": 0.66, "hydrostatic_bulk_modulus_GPa": 106}, "ground_state": {"method": "r²SCAN", "program": "dft", "energy_above_hull_meV_per_atom": 156, "magnetic_order": "antiferromagnetic"}, "notes_on_the_results": {"notes": ["With 2% less and more volume (steps of 0.02 in ln V), and the shape and atoms relaxed, in the same magnetic order, the pressure changes by +2.21 and −2.02 GPa, which is a bulk modulus of 106 GPa. Each 1% of volume changes a by 0.35%, b by 0.31% and c by 0.38%, and the angles too.", "The integral of the spin density's size, which is 3.33 μB per atom, changes by −1.34% when squeezed and by +1.30% when stretched, so d ln m/d ln V is 0.66.", "Its elastic constants didn't settle whether the structure is mechanically stable, and these results are for it with its symmetry kept.", "The remaining notes are on the crystal's structure and ground state.", "Another structure of this formula, one from the Materials Project in space group P4/mmm, lies 41 meV per atom below the crystal."]}, "run_times": {"this_property": ["r²SCAN relaxation in a fixed cell, 9 runs (8 atoms, 800 k-points, spin-polarised): from 13 s (1 step) to 73 s (4 steps) on 16 vCPUs, summing to 4.5 min."]}}